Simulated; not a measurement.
{"formula": "BaIn4Ga2", "space_group": "Cmmm", "property": "optical response and colour of a metal", "method": {"name": "r²SCAN", "program": "dft", "known_error": "In our tests on 21 metals, its reflectance near 633 nm missed the measured one by 4 percentage points in the median, but by 19 to 28 in copper, TiN and AuAl₂, and in an earlier test by 38 in VN."}, "notes": ["The spectrum is that of independent particles, without local fields or spin–orbit coupling. The free electrons' damping isn't calculated, but taken as 0.1 eV. The transitions between bands are smeared by 0.1 eV, and their lifetimes, which would smooth peaks and dips, are left out.", "A reflectance is a flat surface's at normal incidence, and the colour is that of its mirror reflection in daylight. They and ε are means over polarisations. The film is free-standing and has that mean ε, and the sunlight is AM1.5G. The sphere is far smaller than the wavelength, and a value for a range is a mean over photon energy. The dip is the lowest clear local minimum from 390 to 750 nm, and its place is only rough.", "The lowest plasmon is taken as the first energy at which ε₁ rises through zero with an ε₂ under 2, or under 5 if that zero is sharp. The strongest peak of energy loss can lie far higher. Over 8 eV ε₁ often grazes zero, so the plasmon can be many eV wide, and another zero could have counted. Its energy hasn't been tested against measurement."], "values": {"unscreened_plasma_energy_of_free_electrons_eV": 5.39, "least_unscreened_plasma_energy_over_polarisations_eV": 4.95, "polarisation_of_plasmon_and_onset": "along a", "lowest_plasmon_eV": 10.96, "interband_onset_eV": null, "reflectance_percent": {"450 nm": 73, "550 nm": 72, "633 nm": 73, "650 nm": 73}, "permittivity_at_633_nm": {"ε1": -18, "ε2": 26}, "dip_in_reflectance": {"wavelength_nm": 410, "reflectance_percent": 69}, "interband_ε2": {"0.5 eV": 96, "0.75 eV": 64, "1 eV": 61, "1.25 eV": 53, "1.5 eV": 38, "2 eV": 26, "3 eV": 12, "5 eV": 2.3}, "plasmonic_quality_−ε1/ε2_at_633_nm": 0.67, "colour_CIELAB": {"L*": 88, "a*": 0, "b*": 0, "C*": 0}, "sunlight_absorbed_by_an_opaque_piece_percent": 25, "daylight_through_a_10_nm_film_percent": 16, "width_of_hyperbolic_range_eV": 0.0, "absorption_of_a_small_sphere_in_water_um2_per_um3": {"400 to 700 nm": 11, "700 to 1350 nm": 2.6}, "mean_interband_ε2_from_800_to_2500_nm": 60}, "structure": {"cell": {"a": 4.861, "b": 15.341, "c": 4.978}, "sites": [["Ba", "2a", 0, 0, 0], ["In", "4i", 0, 0.3135, 0], ["In", "4j", 0, 0.1812, 0.5], ["Ga", "4j", 0, 0.415, 0.5]], "relaxed_in": "r²SCAN", "starting_structure": "a calculated one from the Alexandria database"}, "ground_state": {"method": "r²SCAN", "program": "dft", "energy_above_hull_meV_per_atom": 71, "magnetic_order": "none"}, "notes_on_the_results": {"notes": ["The free electrons' plasma energy is 5.39 eV (5.8 along a, 4.9 along b and 5.4 along c). The plasmon is given for light polarised along a, where the crystal conducts best. With the transitions between bands, the lowest plasmon lies at 10.96 eV, where that polarisation's ε₁ rises through zero and ε₂, with the free electrons' part, is 0.18.", "For light polarised along a, the ε₂ of the transitions between bands is already over 1 at 0.3 eV, the lowest energy that is looked at, so no onset is given. A clear window, in which it stays under 1 just above the plasmon, is looked for only where the plasmon lies under 5 eV.", "At 633 nm, depending on the polarisation, it reflects 74% along a, 69% along b and 76% along c, a contrast of 6 points by the unrounded values.", "The absorption of a small sphere of it in water has no strong, clear peak between 0.5 and 5 eV, but rises to 111 μm² per μm³ by 5 eV. The sphere's plasmon needs ε₁ near −3.5 and a small ε₂."]}, "run_times": {"this_property": ["r²SCAN single point with independent-particle optics (7 atoms, 336 k-points, 168-point k-mesh for the optics, 103 bands, k·p interpolation between the k-points): 37 s on 4 vCPUs (AMD EPYC)."]}}